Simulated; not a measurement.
{"formula": "PrCoSi", "space_group": "P4/nmm", "property": "Bader charges", "method": {"name": "r²SCAN, with Bader's analysis of the density", "program": "our DFT code", "known_error": "In our tests on ten compounds of lanthanides with 4f in the core, our DFT code's charge on the lanthanide was 0.03 to 0.08 e higher than VASP's, and no other element's differed by more."}, "notes": ["A Bader charge is not an oxidation state: in a salt it's usually smaller, and in an alloy it also counts how the atoms share the space.", "Our own script averages the atoms' charges, and gives any maximum of the density on a bond between two like atoms of a non-metal or metalloid to those atoms.", "Electrons between the atoms, as in an electride, count as an atom's unless the density has a maximum there.", "The remaining notes are on the crystal's structure and ground state.", "Pr is calculated as trivalent, with its 4f electrons held in the core, so their moment and levels are left out. Its PAW file is pslibrary's, regenerated with an added f projector that was set by agreement with VASP.", "r²SCAN can give a metal moments that are too large, or that the real one lacks, and can choose the wrong order."], "caution": "The crystal's structure or ground state is in some doubt; see the notes after the results.", "structure": {"origin_choice": 2, "cell": {"a": 4.035, "c": 7.185}, "sites": [["Pr", "2c", 0.25, 0.25, 0.3088], ["Co", "2a", 0.75, 0.25, 0], ["Si", "2c", 0.25, 0.25, 0.838]], "relaxed_in": "r²SCAN", "starting_structure": "a calculated one from the Materials Project"}, "values": {"mean_charges_e": {"Pr": 1.25, "Co": -0.56, "Si": -0.69}, "mean_basin_volumes_Å3": {"Pr": 24.0, "Co": 13.6, "Si": 20.8}}, "ground_state": {"method": "r²SCAN", "program": "our DFT code", "energy_above_hull_meV_per_atom": 0, "magnetic_order_without_4f_moments": "antiferromagnetic"}, "notes_on_the_results": {"notes": ["The remaining notes are on the crystal's structure and ground state.", "Learned potentials relaxed some other structures of this formula and put them higher, and DFT didn't calculate them, so one may still be lower.", "In its magnetic order, a distortion strains the crystal by up to 0.9%, which is averaged out in the structure that is given."]}, "run_times": {"this_property": ["Our DFT code, r²SCAN single point with Bader charges (12 atoms, 400 k-points, spin-polarised): 51 s on 16 vCPUs (AMD EPYC)."]}}